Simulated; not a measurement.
{"formula": "ScVO2Cl2", "space_group": "Pmm2", "property": "refractive index and optical absorption", "method": {"name": "r²SCAN+U+rVV10 by independent particles, moved to HSE06's gap, without excitons, local fields, phonons or spin–orbit coupling", "program": "dft", "known_error": "We have no test on magnets, and in our tests on 54 other crystals with direct gaps over 1.2 eV, it missed the refractive index measured below the gap by 3% on average."}, "notes": ["The onsets share the error of HSE06's gap. In our tests on seven magnetic oxides of Ti or V, HSE06's gap was 0.9 to 2.2 eV wider than the measured one.", "The remaining notes are on the crystal's structure and ground state.", "In our tests on oxides, the gap in r²SCAN with a U missed measured ones by 0.5 eV on average, and was about as often too wide as too narrow.", "r²SCAN+U+rVV10 can choose the wrong magnetic order, or give one to a crystal that really has none."], "caution": "Some of these results are doubtful; see the notes after them.", "values": {"refractive_index_at_long_wavelengths": 1.9, "electronic_permittivity": 3.6, "refractive_index_at_589_nm": 1.94, "refractive_index_at_589_nm_by_polarisation": {"along a": 2.0, "along b": 1.9, "along c": 1.91}, "birefringence_at_long_wavelengths": 0.095, "birefringence_at_589_nm": 0.107, "abbe_number": 29, "onset_of_direct_absorption_at_1_per_μm_eV": 2.94, "onset_above_band_gap_eV": 0.09, "onset_of_direct_absorption_at_10_per_μm_eV": 5.33, "direct_absorption_at_589_nm_per_μm": 0, "efficiency_of_an_ideal_solar_cell_0.5_μm_thick_by_direct_absorption_percent": 2.5}, "structure": {"cell": {"a": 3.403, "b": 3.846, "c": 7.982}, "sites": [["Sc", "1a", 0, 0, 0], ["V", "1d", 0.5, 0.5, 0.2327], ["O", "1b", 0, 0.5, 0.0791], ["O", "1c", 0.5, 0, 0.162], ["Cl", "1b", 0, 0.5, 0.4426], ["Cl", "1c", 0.5, 0, 0.7718]], "relaxed_in": "r²SCAN+U+rVV10 (U = 1 eV on V)", "starting_structure": "a calculated one from the Open Quantum Materials Database"}, "ground_state": {"method": "r²SCAN+U+rVV10", "program": "dft", "energy_above_hull_meV_per_atom": 28, "magnetic_order": "antiferromagnetic"}, "notes_on_the_results": {"notes": ["Every transition is moved up by 1.54 eV, which makes the least direct gap 2.94 eV, as in HSE06. The band gap in HSE06 is 2.84 eV, and without phonons nothing is absorbed between the two.", "The transition across r²SCAN+U+rVV10's least direct gap is weak: its Kane energy 2|p|²/m is 0.02 eV, as a mean over polarisations (0.06 along a, 0.00 along b and 0.00 along c). No transition at that point up to 3.0 eV higher has a mean Kane energy of 1 eV.", "Some polarisation reaches 1 per μm at 2.94 eV, and each has done so by 4.79 eV. But they don't all reach it at once until 4.98 eV. By axis, it is first reached at 2.94 eV along a, 3.39 eV along b and 4.78 eV along c.", "Up to 10 eV, the mean ε₂, smoothed by 0.1 eV, has peaks of 1.7 at 5.6 eV, 5.4 at 7.6 eV and 5.2 at 9.4 eV.", "Sunlight (AM1.5G) offers 2.8 mA/cm² above the band gap of 2.84 eV, of which a film 500 nm thick on a mirror, with no reflection at its front, absorbs 1.1 by direct transitions. With only the radiative loss of a perfect absorber with that gap, a film's efficiency would be 2.5%. That is as uncertain as the absorption near the edge.", "The shift exceeds the gap that it corrects, so the strength of the absorption near the edge is uncertain. Where that absorption is strong, the index is uncertain too, even at long wavelengths. In a magnet one shift for all transitions is crude, and those within an ion's own shell, which colour many such crystals, are missing. Local fields would lower the index and the absorption most for light polarised perpendicular to its layers. In our tests on four layered semiconductors, that index less the one within the layers was 0.2 to 0.6 too high, so a large birefringence may be half the real one, and a small one many times too small or of the wrong sign."]}, "run_times": {"this_property": ["HSE06 single point with band energies (12 atoms, 32 k-points, bands at 2 k-points, spin-polarised): 28 s on 16 vCPUs (Intel Xeon).", "r²SCAN+U+rVV10 single point with independent-particle optics (12 atoms, 240 k-points, 120-point k-mesh for the optics, 113 bands, k·p interpolation between the k-points, spin-polarised): 71 s on 16 vCPUs (Intel Xeon).", "r²SCAN+U+rVV10 single point with independent-particle optics (12 atoms, 240 k-points, 1 k-point for the optics, 37 empty bands, spin-polarised): 44 s on 16 vCPUs (Intel Xeon).", "Together these used 38 vCPU-minutes."]}}